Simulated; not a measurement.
{"molecule": "SnMe2(NH2)2", "what": "The cross section and rate for the ionisation of diamidodimethyltin by electrons, with its polarisability, in the gas", "formula": "C2H10N2Sn", "ligands": {"Me": "methyl", "NH2": "amido"}, "about": "Each species is calculated as one molecule in vacuum, in its lowest form found. Molecules are chosen to fill series, and some have never been made.", "series": ["The ions of MMe2(NH2)2, in the gas", "The ions of Sn(NH2)2X2, in the gas", "The ions of SnMe2X2, in the gas", "The ions of SnMeₙ(NH2)2, in the gas", "The ions of SnMe₄₋ₙ(NH2)ₙ, in the gas", "The ions of SnMe2(NH2)ₙ, in the gas"], "method": {"structure": "The lowest form found of the neutral, a singlet, from starts that the learned potential OrbMol-v2 proposed. It was relaxed in ωB97X-D3(BJ), in PySCF.", "cross_section": "The binary-encounter-Bethe (BEB) model of Kim and Rudd (Phys. Rev. A 50, 3954), a formula with no fitted constant, on the binding and kinetic energies of Hartree–Fock orbitals from PySCF 2.15.1. Those are in def2-TZVP. The level with the largest share (99%) of the orbital that ωB97X-D3(BJ)'s ion lacks is moved to ωB97M-V's vertical ionisation energy, as is any that lies above that, and the others keep Hartree–Fock's energies, which are often too deep. The rates depend strongly on those levels, so they're rougher than the peak. It's the total over all the ions that a collision gives, but leaves out excitation followed by autoionisation. Orbitals of like energies are listed together. Atoms beyond Ne have that basis uncontracted, and SBKJC core potentials, after Huo and Kim (Chem. Phys. Lett. 319, 576). Ionisation from those cores is left out.", "on_G₀W₀'s_levels": "The same sum, on ωB97X-D3(BJ)'s orbitals in that basis, with their binding energies from PySCF's G₀W₀ (density-fitted, by analytic continuation), and with no level moved. Each estimates a band of the photoelectron spectrum, without spin–orbit coupling, though beyond about 20 eV a real band often breaks up into satellites. Levels that DFT puts deeper than 40 eV only keep DFT's energies, and are marked so. A level's make-up is Löwdin's, in the free atoms' orbitals.", "dipole_and_polarisability": "ωB97M-V without its VV10 term, in PySCF, with all electrons in x2c-TZVPPall and diffuse functions. The polarisability is the electronic part alone, from the dipole in small static fields."}, "checks_against_measurements": ["On 13 measured peak cross sections of main-group molecules (etchants, CO2 and halides of Si, Ga, Ge and Sn), BEB on Hartree–Fock's levels is off by a mean of 1.54 Å² (20.6%), and it misses the limits that were set beforehand (20% in values, 50% in their differences, and 85% of those with the right sign). Its mean signed error is -9.8%, and its largest is 3.71 Å². Its differences between related molecules are 38% off, and 10 of the 11 that are clearly not zero have the right sign. On those 13, BEB on G₀W₀'s levels is off by 22.7%, and misses the limits too. On 7 more (alcohols, oxides of nitrogen and C2H2), which are too few to judge, the two are off by 12.5% and 20.6%, or 16.1% and 19.5% with a rough value for SiMe4.", "The rates, and the cross sections away from the peak, aren't checked.", "On 240 measured photoelectron bands up to 20 eV, of 50 small closed-shell molecules with no metal (matched in order), G₀W₀ is off by a mean of 0.24 eV (1.6%) and at most 1.0 eV, which passes the limit of 3% that was set beforehand. On 58 measured first bands of closed shells, many with heavy atoms, G₀W₀ is off by a mean of 0.15 eV (1.3%) and at most 0.5 eV, which passes the limit of 3% that was set beforehand. Radicals' aren't checked.", "On 16 measured polarisabilities (of hydrides, halides, three metallocenes and OsO4), ωB97M-V is off by a mean of 0.31 Å³ (3.6%), which passes the limit of 6% that was set beforehand, as do its trends. It had no case like this one, so this counts as unchecked."], "vertical_ionisation_energy_eV": {"ωB97M-V": 8.77, "PBE0-D3(BJ)": 8.38, "r²SCAN-D4": 8.19, "B2GP-PLYP-D3(BJ)": 8.64, "CCSD(T)": 8.75}, "Hartree–Fock_orbitals_[binding_eV,kinetic_eV,electrons]": [[10.0, 41.7, 2, "moved to the ionisation energy"], [11.0, 25.9, 2], [11.3, 38.1, 2], [11.7, 30.9, 2], [13.8, 35.7, 2], [15.0, 25.4, 6], [15.3, 25.5, 2], [16.8, 34.2, 4], [17.1, 23.6, 2], [25.2, 32.0, 4], [29.7, 47.8, 4], [305.2, 435.9, 4], [422.3, 602.0, 4]], "BEB_cross_section_Å²": {"10 eV": 0.189, "12 eV": 0.708, "15 eV": 2.1, "20 eV": 5.47, "30 eV": 10.2, "50 eV": 14.1, "70 eV": 14.9, "100 eV": 14.4, "200 eV": 11.3, "500 eV": 6.54, "1000 eV": 3.94}, "its_peak": {"eV": 72, "Å²": 14.9}, "BEB_rate_coefficient_for_Maxwellian_electrons_m³_per_s": {"kT = 2 eV": {"value": 4.1e-16, "with_the_methods'_highest_and_lowest_ionisation_energies": [4.1e-16, 5.1e-16]}, "kT = 3 eV": {"value": 3.1e-15, "with_the_methods'_highest_and_lowest_ionisation_energies": [3.1e-15, 3.6e-15]}, "kT = 5 eV": {"value": 2e-14, "with_the_methods'_highest_and_lowest_ionisation_energies": [2e-14, 2.1e-14]}, "kT = 10 eV": {"value": 1e-13, "with_the_methods'_highest_and_lowest_ionisation_energies": [1e-13, 1.1e-13]}}, "on_G₀W₀'s_levels": {"G₀W₀_levels_[binding_eV,kinetic_eV,electrons,make-up]": [[9.0, 43.0, 2, "98% N 2p"], [10.2, 39.4, 2, "86% N 2p"], [10.5, 26.8, 2, "72% C 2p"], [11.0, 32.0, 2, "41% C 2p, 33% N 2p"], [12.8, 36.7, 2, "61% N 2p"], [14.2, 25.9, 6, "58% C 2p, 37% H 1s"], [14.4, 25.7, 2, "49% C 2p, 30% H 1s"], [15.8, 34.8, 4, "63% N 2p, 32% H 1s"], [15.9, 23.3, 2, "37% N 2p, 28% Sn 5s"], [22.3, 32.8, 4, "52% C 2s, 38% H 1s"], [25.7, 48.3, 4, "60% N 2s, 29% H 1s"], [279.2, 435.5, 4, "99% C 1s", "DFT's"], [391.0, 601.5, 4, "100% N 1s", "DFT's"]], "BEB_cross_section_Å²": {"10 eV": 0.146, "12 eV": 0.935, "15 eV": 2.68, "20 eV": 6.52, "30 eV": 11.7, "50 eV": 15.7, "70 eV": 16.4, "100 eV": 15.7, "200 eV": 12.3, "500 eV": 7.07, "1000 eV": 4.25}, "its_peak": {"eV": 70, "Å²": 16.4}, "BEB_rate_coefficient_for_Maxwellian_electrons_m³_per_s": {"kT = 2 eV": 4.9e-16, "kT = 3 eV": 3.8e-15, "kT = 5 eV": 2.4e-14, "kT = 10 eV": 1.2e-13}, "agreement": "Its first level, at 8.97 eV, is 2% above ωB97M-V's vertical ionisation energy. Its peak is 10% above that on Hartree–Fock's levels, and its rate at kT = 3 eV is 21% above theirs."}, "in_ωB97M-V": {"dipole_moment_D": 0.7, "mean_polarisability_Å³": 12.5}, "atoms_in_ωB97X-D3(BJ)_Å": "Sn 0.000 0.000 0.000; C -0.046 0.640 -2.020; H -0.391 -0.175 -2.672; H 0.960 0.944 -2.346; H -0.722 1.500 -2.132; C -1.830 -0.635 0.861; H -2.565 0.182 0.841; H -2.234 -1.494 0.307; H -1.673 -0.937 1.907; N 0.611 1.605 1.089; H 1.481 2.026 0.789; H 0.673 1.452 2.088; N 1.243 -1.609 0.057; H 1.362 -2.032 0.970; H 2.165 -1.457 -0.333", "run_times": ["ωB97X-D3(BJ) relaxations of a neutral species, with its vibrations, and its single points in four functionals and with spin–orbit coupling, and its ions at that structure, its Hartree–Fock orbitals and its dipole in small fields, in PySCF (15 atoms): 392 s on 8 vCPUs (AMD EPYC).", "ωB97X-D3(BJ) single points of a neutral and its cation, with the neutral's Hartree–Fock orbitals and G0W0 levels, in PySCF (15 atoms): 70 s on 4 vCPUs (Intel Xeon)."]}